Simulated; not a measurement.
{"formula": "BaCoF4", "space_group": "I4/mcm", "property": "Bader charges", "method": {"name": "r²SCAN+U (U = 2.3 eV on Co), with Bader's analysis of the density", "program": "our DFT code", "known_error": "In our tests on over 100 crystals, our DFT code's and VASP's mean charges of an element differed by 0.01 e in the median, and by about 0.3 e at most, in perchlorates, where our DFT code's match a calculation with all the electrons."}, "notes": ["A Bader charge is not an oxidation state: in a salt it's usually smaller, and in an alloy it also counts how the atoms share the space.", "Our own script averages the atoms' charges, and gives any maximum of the density on a bond between two like atoms of a non-metal or metalloid to those atoms.", "The remaining notes are on the crystal's structure and ground state.", "In our tests on five chlorides and bromides, the gap in r²SCAN with a U was up to 1.5 eV too narrow. We have tested no fluoride, whose gap may be several eV too narrow.", "r²SCAN+U can choose the wrong magnetic order, or give one to a crystal that really has none."], "caution": "The crystal's structure or ground state is in some doubt; see the notes after the results.", "values": {"mean_charges_e": {"Ba": 1.74, "Co": 1.52, "F": -0.81}, "mean_basin_volumes_Å3": {"Ba": 23.4, "Co": 12.0, "F": 15.8}}, "structure": {"cell": {"a": 5.964, "c": 11.25}, "sites": [["Ba", "4a", 0, 0, 0.25], ["Co", "4d", 0, 0.5, 0], ["F", "16l", 0.1672, 0.6672, 0.12]], "relaxed_in": "r²SCAN+U (U = 2.3 eV on Co)", "starting_structure": "a calculated one from the Alexandria database"}, "ground_state": {"method": "r²SCAN+U", "program": "our DFT code", "energy_above_hull_meV_per_atom": 111, "magnetic_order": "ferromagnetic", "kind_of_order_is_decided_in_this_method": false}, "notes_on_the_results": {"notes": ["The remaining notes are on the crystal's structure and ground state.", "Another structure of this formula, a measured one (COD 4103704) in space group Cmc2_1, lies 109 meV per atom below the crystal.", "The magnetic order is undecided, since the lowest states are too close to rank with confidence.", "The gap depends on the order: in r²SCAN+U and on the same k-points, another state, with opposed spins and no net moment, has a gap that is 0.10 eV wider."]}, "run_times": {"this_property": ["Our DFT code, r²SCAN+U single point with Bader charges (12 atoms, 200 k-points, spin-polarised): 44 s on 4 vCPUs (AMD EPYC)."]}}